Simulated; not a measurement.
{"step": "Ir(EtCp)(cod)* + O* → Ir(cyclo[CCH2CH2CHCHCH2CH2CH])(EtCp)* + OH*", "covered_by": "O*, 14 in the cell, or 7.7 a nm²", "abbreviations": {"EtCp": "ethylcyclopentadienyl, C7H9", "cod": "1,5-cyclooctadiene, C8H12"}, "face": "Ir(211)", "about": "Part of a network of reactions for the thermal atomic layer deposition of Ir on itself. The slab was cut from the crystal at rev-vdW-DF2's lattice (a = 3.859 Å), and is 8.5 Å thick, with its lowest 50% of atoms held. It has (111) terraces three atoms wide, between (100) steps. In rev-vdW-DF2's tests of this slab with Cl, CO and an adatom, a finer k-mesh than the energies' moved an energy of adsorption by up to 0.008 eV (0.4%), a wider cell (where the site was the same) by 0.009 eV (0.5%), and more held layers by 0.02 eV (1.2%), where the percentages are of those energies' mean size.", "method": "Plane-wave PAW DFT in our DFT code. rev-vdW-DF2 made the structures and vibrations, from starts that learned potentials proposed, and r²SCAN+rVV10, optB88-vdW and RPBE are single points on those structures. optB88-vdW is close kin to rev-vdW-DF2, so their agreement shows little. RPBE has no dispersion, so it binds large fragments too weakly, to the slab and to each other. A star marks what is adsorbed. Energies are electronic, with no zero-point energy unless they say so. PET-MAD ran with D3 dispersion. The slab is Ir120, with its lowest 60 atoms held, in a cell of 1.82 nm² by 30 Å, with a dipole correction. Its k-mesh is 2×2 shifted for structures and 2×2 shifted for energies, which are extrapolated from a Gaussian smearing of 0.2 eV. Each energy had a search for lower electronic states. rev-vdW-DF2's also tested for a magnet, and the other methods have spin only where it found one. In a bond or a structure the slab's atoms are marked (s) and the layer's (l), and z is from the slab's highest atom under the layer alone. Atoms count as bonded within 1.22 times the sum of their covalent radii plus 0.1 Å, and hollows of different stacking aren't told apart. Wavenumbers are with the slab held still, so by the reduced mass the stretch of a bond to one of its atoms is too low, by up to about half where that atom is much the lighter. The layer is held still too, so the stretch of a heavy atom's bond to one of its light atoms can be several times too low. The layer's copies are spectators, and whatever the equation names is added to them. Every structure has that same count, which stay whole on the slab but are arranged anew, and its energy is taken against the layer alone, as its own search arranged it, which needn't be the lowest way. What is added can squeeze the spectators into the rest of a small cell, which can cost more than on a wide face at this coverage. Only a metal atom that is added, bare or in a complex, may bond to spectators, and not if one of its ligands is their like. Any other bond to one counts as another species, and so as another step. Whether such a layer would form, or last at a process's temperature, isn't tested here. Each reactant and product is at its lowest found, in a cell of its own with the whole layer. But Ir(EtCp)(cod)* was sought by landing the free molecule, so a lower form may lie behind a barrier. A path may pass through such a form, and the values still count from the given one.", "the_layer_alone_in_rev-vdW-DF2": {"copies_by_their_bonds": {"O to 2 Ir": 10, "O to 3 Ir": 4}}, "search": "The learned potential PET-MAD began 18 scans and 40 guesses with the bonds half made, tried tops in 64 further arrangements of the spectators, and refined the lowest. A further search put DFT's top on the clean face among the spectators. DFT tried only the lowest few paths, and a lower one may exist. Moves between sites, of the spectators too, are taken to be faster than the step.", "known_errors": ["Against 15 barriers of small molecules on Ru, Rh, Ir and NiAl, derived from measurements (three are those of functionals that match molecular beams, one of them RPBE), the mean absolute error was 0.41 eV (46% of the mean size) in rev-vdW-DF2, 0.50 (55%) in r²SCAN+rVV10, 0.35 (39%) in optB88-vdW and 0.16 (18%) in RPBE. On average rev-vdW-DF2 put the 7 from the gas 0.56 eV (77%) too low, the 5 splittings on the surface 0.29 eV (31%) too low and the 3 recombinations 0.28 eV (22%) too high. In rev-vdW-DF2, 29 differences between them of over 0.2 eV (0.87 on average) were 58% off, and 86% had the right sign. So rev-vdW-DF2 missed our pass mark (0.2 eV and 25%, with differences under 50% off and 85% right in sign). RPBE met it. Trends between faces are barely tested. No measured case had a halogen, a precursor or a large ligand, or was on Mo or a silicide.", "In all 26 whole reactions that were checked against tabulated enthalpies (of metal halides, carbonyls and RuO₄), all four methods put the way from the gaseous precursor to the film too far uphill, by a mean 1.6 to 1.9 eV a molecule (47% to 57% of the mean size). Their spread doesn't show this error, and how it's shared among the steps is unknown.", "That check is of clean faces. Among spectators only two values were checked, water's binding among O on Ru and CO's barrier to burning among O on Rh (with 0.44 of a layer, against the measured 0.5), and the mean absolute error was 0.18 eV (20% of the mean size) in rev-vdW-DF2, 0.33 (37%) in r²SCAN+rVV10, 0.18 (21%) in optB88-vdW and 0.27 (30%) in RPBE. These are too few for a pass.", "A lower arrangement may exist. A fragment that is no step's reactant has seldom had such a start.", "Of 161 random states and tops on covered faces, a search twice as long from another seed found one lower by over 0.1 eV for 29 (18%), by 1.12 eV at most, and only a higher one for 25. It found one for 1 of the 2 that had none.", "In 14 random cases with no spin in the narrower cells, VASP's r²SCAN+rVV10 gave the saddles' heights over their two ends within 0.008 eV of this program's on average (1.0% of their mean size), and 0.04 eV at worst."], "outcome": "The top is a saddle that was converged on DFT's forces, with a negative curvature along its mode. DFT relaxations from its two sides gave the structures before and after it. Those could stop at 0.05 eV/Å, so either may be a shelf and no true minimum.", "top_above_the_reactants_eV": {"covered": {"rev-vdW-DF2": 1.47, "r²SCAN+rVV10": 1.47, "optB88-vdW": 1.56, "RPBE": 1.67, "range": "0.20 eV, 13% of their mean size (0.09 eV without RPBE)"}, "clean": {"rev-vdW-DF2": 1.01, "r²SCAN+rVV10": 1.06, "optB88-vdW": 1.12, "RPBE": 1.24}}, "rise_of_the_top_from_the_clean_face_eV": {"rev-vdW-DF2": 3.76, "r²SCAN+rVV10": 4.13, "optB88-vdW": 3.27, "RPBE": 2.11, "range": "2.02 eV, 61% of their mean size (0.86 eV without RPBE)", "signs": "agree"}, "rates": {"about": "By transition-state theory, at kT/h over the highest in free energy of the top and the two sides, with no tunnelling, diffusion or count of equivalent paths. Where two fragments meet, a constant is per site, and is to be multiplied by both coverages. The adsorbate's atoms vibrate harmonically on a rigid slab, with imaginary modes and those under 50 cm⁻¹ raised to that, which understates the entropy of what is loosely bound. They leave out the layer's own vibrations and the entropy of its arrangements. The products apart have no energy here, so no rise to them is counted.", "°C": [200, 300, 400], "forward": {"rev-vdW-DF2_zero_point_change_to_the_top_eV": -0.16, "rev-vdW-DF2_prefactor_over_the_top_at_300_°C_per_s": "7.6e+12", "log10_rate_constant_per_s": {"rev-vdW-DF2": [-1.1, 1.4, 3.2], "r²SCAN+rVV10": [-1.1, 1.4, 3.2], "optB88-vdW": [-2.1, 0.6, 2.5], "RPBE": [-3.3, -0.4, 1.6], "range": [2.2, 1.8, 1.6], "range_without_RPBE": [1.0, 0.8, 0.7]}}}, "in_rev-vdW-DF2": {"apart": {"Ir(EtCp)(cod)*": "C to 1 Ir", "O*": "O to 3 Ir"}, "along_the_path": {"before": {"eV_against_the_top_on_the_structures_mesh": -1.04, "parting_C18–H19_Å": 1.09, "forming_H19–O38_Å": 2.5, "bonded": "C to 1 Ir; O to 2 Ir"}, "top": {"eV_against_the_top_on_the_structures_mesh": 0.0, "parting_C18–H19_Å": 1.54, "forming_H19–O38_Å": 1.1, "bonded": "C to 1 Ir; O to 2 Ir"}, "after": {"eV_against_the_top_on_the_structures_mesh": -0.13, "parting_C18–H19_Å": 2.34, "forming_H19–O38_Å": 0.98, "bonded": "O to 2 Ir"}}, "at_the_top": {"bonds_to_the_slab_Å": {"C12–Ir(s)": [2.45], "O38–Ir(s)": [2.02, 2.02]}, "own_bonds_Å": {"C2–C6": 1.53, "Ir1–C9": 2.31, "C6–C9": 1.49, "Ir1–C10": 2.19, "C9–C10": 1.43, "Ir1–C12": 2.32, "C10–C12": 1.47, "Ir1–C14": 2.24, "C12–C14": 1.46, "Ir1–C16": 2.3, "C9–C16": 1.44, "C14–C16": 1.42, "Ir1–C18": 2.01, "Ir1–C20": 2.18, "C18–C20": 1.41, "C20–C22": 1.52, "C22–C25": 1.55, "Ir1–C28": 2.14, "C25–C28": 1.53, "Ir1–C30": 2.15, "C28–C30": 1.44, "C30–C32": 1.51, "C18–C35": 1.5, "C32–C35": 1.55}, "bader_charge_e": 0.21, "bader_charges_e": {"Ir1": 0.61, "C2": 0.04, "C6": 0.07, "C9": -0.04, "C10": -0.13, "C12": -0.15, "C14": -0.09, "C16": -0.07, "C18": -0.27, "C20": -0.07, "C22": 0.05, "C25": 0.05, "C28": -0.09, "C30": -0.09, "C32": 0.05, "C35": 0.04, "O38": -0.94}, "work_function_eV": {"the_layer_alone": 6.82, "with_it": 4.75}, "wavenumbers_cm-1": "501i 28 39 46 56 64 72 79 88 103 140 168 171 193 224 236 238 266 286 305 319 338 362 402 427 444 461 467 486 532 538 563 576 622 648 697 729 761 762 779 801 804 832 841 843 864 872 882 888 891 918 948 973 973 980 983 986 1010 1013 1044 1051 1054 1059 1110 1134 1150 1159 1178 1179 1193 1206 1240 1248 1249 1280 1287 1294 1296 1304 1313 1343 1343 1363 1379 1397 1409 1412 1417 1431 1437 1442 1454 1457 1460 2917 2924 2925 2928 2947 2954 2961 2965 2966 2994 2997 2999 3009 3022 3027 3031 3038 3130 3142 3150", "to_the_nearest_spectators_Å": ["H15–O(l) 2.52", "H11–O(l) 2.59", "H7–O(l) 2.60"], "structure_Å": "Ir1 0.00 0.00 3.62; C2 1.28 3.57 4.90; H3 1.06 4.60 5.20; H4 0.76 2.89 5.59; H5 2.36 3.42 5.01; C6 0.83 3.34 3.46; H7 1.40 4.01 2.78; H8 -0.23 3.61 3.32; C9 1.05 1.95 2.95; C10 0.30 1.33 1.90; H11 -0.55 1.78 1.40; C12 0.96 0.07 1.51; H13 0.40 -0.77 1.08; C14 1.96 -0.15 2.55; H15 2.60 -1.03 2.62; C16 2.05 1.01 3.36; H17 2.78 1.16 4.15; C18 -1.94 -0.49 3.78; H19 -2.07 -0.52 2.25; C20 -1.90 0.80 4.34; H21 -2.15 1.67 3.72; C22 -1.90 0.99 5.84; H23 -1.49 1.99 6.06; H24 -2.92 0.98 6.25; C25 -1.03 -0.09 6.53; H26 -0.63 0.31 7.47; H27 -1.65 -0.95 6.81; C28 0.15 -0.58 5.68; H29 1.13 -0.28 6.05; C30 0.11 -1.76 4.86; H31 1.07 -2.28 4.70; C32 -1.11 -2.63 4.69; H33 -0.93 -3.32 3.85; H34 -1.28 -3.26 5.58; C35 -2.37 -1.79 4.39; H36 -3.01 -2.34 3.67; H37 -3.00 -1.61 5.28; O38 -2.02 -0.50 1.15; Ir(s) 1.68 0.25 -0.82; Ir(s) -3.01 0.81 -0.05; Ir(s) -2.33 -2.09 -0.05; O(l) 4.61 -1.92 1.40; O(l) -0.19 4.06 0.22; O(l) 3.52 3.41 1.39"}}, "notes": ["Ir(EtCp)(cod)* is bound differently on the clean face (Ir to 5 Ir; C to 1 Ir (×5)), so the two faces' values are of unlike states.", "Some of the clean face's values are from a cell of another width.", "The two faces' tops are bound in unlike ways, so their difference includes a change of path."], "notes_on_the_results": {"doubts": ["Ir(EtCp)(cod)* on the clean face has a ring that lies on the slab, and holds its Ir by only one carbon, so it's well on the way to splitting."]}, "run_times": ["a search for a fragment's layers with the learned potential PET-MAD (158 atoms): 4,424 s on 16 vCPUs (AMD EPYC).", "anneals by molecular dynamics, and relaxations with a learned potential, and not DFT (134 atoms): 85 s on one shared H100.", "relaxations with a learned potential, and not DFT (134 atoms): 1 s on one shared H100.", "rev-vdW-DF2 relaxation of a slab in our DFT code, 4 runs (134 atoms): 183 to 268 s each on 16 vCPUs (AMD EPYC, Intel Xeon).", "rev-vdW-DF2 single point on a slab in our DFT code, with a search for lower electronic states, 4 runs (134 to 172 atoms): 190 to 1,810 s each on 16 vCPUs (AMD EPYC, Intel Xeon).", "a search for a fragment's poses with the learned potential PET-MAD (157 atoms): 911 s on 16 vCPUs (AMD EPYC).", "a search for a step's saddles with the learned potential PET-MAD, 3 runs (158 to 172 atoms): 1,206 to 4,291 s each on 16 vCPUs (AMD EPYC, Intel Xeon).", "a search for a fragment's poses among spectators with the learned potential PET-MAD (171 atoms): 854 s on 16 vCPUs (AMD EPYC).", "rev-vdW-DF2 search for a saddle and its ends in our DFT code, with the learned potential PET-MAD choosing the steps (172 atoms): 7,141 s on 16 vCPUs (Intel Xeon).", "r²SCAN+rVV10 single point on a slab in our DFT code, with a search for lower electronic states, 2 runs (134 to 172 atoms): 547 to 558 s each on 16 vCPUs (AMD EPYC, Intel Xeon).", "optB88-vdW single point on a slab in our DFT code, with a search for lower electronic states, 2 runs (134 to 172 atoms): 206 to 254 s each on 16 vCPUs (AMD EPYC, Intel Xeon).", "RPBE single point on a slab in our DFT code, with a search for lower electronic states, 2 runs (134 to 172 atoms): 120 to 445 s each on 16 vCPUs (Intel Xeon).", "rev-vdW-DF2 force constants of an adsorbate by finite differences in our DFT code, 7 runs (172 atoms): 1,624 to 6,489 s each on 16 vCPUs (AMD EPYC, Intel Xeon)."]}